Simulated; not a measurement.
{"formula": "Ca5AgAu4", "space_group": "P4/mmm", "property": "orbital make-up of the electronic states", "method": {"name": "r²SCAN, with Löwdin's projections of the states", "program": "our DFT code", "known_error": "In our tests on 61 crystals, our DFT code and VASP agreed within 0.05 eV on a centre and 1 point on a share nine times in ten, but another choice of orbitals often changes a share by 10 to 60% of itself, and typically moves a centre by 0.1 eV, or by 0.3 for an early metal's d and 0.7 for a metal's p."}, "notes": ["Our DFT code projects the states on free atoms' orbitals, made orthogonal by Löwdin's method, and our own script averages over energy, so counts and shares are approximate.", "A shell's centre is the mean energy of the middle 80% of its filled states, over all its element's atoms, and its marks are the means around their 10% and 90% points. Its count includes its share of the bonds, so a formally empty shell has one too.", "Energies are from the Fermi level, and states are counted down to −12 eV. A shell may have gaps between its marks, so its centre is a mean and needn't be a level. Weight in a distant band can pull a mark far out, and the centre too.", "Densities of states are of both spins, and are converged to about 5%, except beside narrow peaks and in dips. Those at the Fermi level are averaged over about 0.1 eV, so beside a steep edge they take in its tail.", "The empty d shell of Ca is projected on for the shares, and not for the counts.", "The d shell of Ca is wide enough to take in part of the neighbours' states, so its weight at the Fermi level can be too high.", "These states are calculated without spin–orbit coupling, which would split Au 5d."], "caution": "Some of these results are doubtful; see the notes after them.", "values": {"filled_shells": {"Ag 4d": {"electrons_per_atom": 9.9, "centre_eV": -5.06, "lower_mark_eV": -5.4, "upper_mark_eV": -4.6}, "Au 5d": {"electrons_per_atom": 9.9, "centre_eV": -4.74, "lower_mark_eV": -5.3, "upper_mark_eV": -4.1}}, "states_at_the_fermi_level_per_eV_per_atom": 0.7, "mean_states_per_eV_per_atom_in_ranges_from_the_fermi_level": {"−1.5 to 0 eV": 0.32, "−0.3 to 0 eV": 0.64, "0 to 0.3 eV": 0.68, "0 to 1.5 eV": 0.55}, "shares_at_the_fermi_level_percent": {"Ca 3d": 51, "Au 5d": 3, "the rest": 46}, "states_at_the_fermi_level_per_eV_per_atom_of_its_element": {"Ca 3d": 0.71, "Ag 4d": 0.03, "Au 5d": 0.049}}, "structure": {"cell": {"a": 3.623, "c": 18.111}, "sites": [["Ca", "1a", 0, 0, 0], ["Ca", "2g", 0, 0, 0.1982], ["Ca", "2g", 0, 0, 0.3945], ["Ag", "1d", 0.5, 0.5, 0.5], ["Au", "2h", 0.5, 0.5, 0.0992], ["Au", "2h", 0.5, 0.5, 0.2986]], "relaxed_in": "r²SCAN", "starting_structure": "a calculated one from the Alexandria database"}, "ground_state": {"method": "r²SCAN", "program": "our DFT code", "energy_above_hull_meV_per_atom": 36, "magnetic_order": "none"}, "notes_on_the_results": {"notes": ["Within 1.5 eV of the Fermi level the density of states, per eV and atom and averaged over about 0.1 eV, is highest (0.70) at the Fermi level. Within 1.5 eV of the Fermi level it is lowest (0.15) at the lower end of that range.", "The rest of the states lies in shells that aren't named, such as most elements' outer s, or in no orbital, as between the atoms. At the Fermi level it is so large that the named shells are a poor description. Most metals' empty p shells aren't projected on, so their neighbours' counts and shares take in part of that weight."]}, "run_times": {"this_property": ["Our DFT code, r²SCAN single point with density of states, 2 runs (10 atoms, 300 k-points, 1,296-point k-mesh for the density of states): 24 to 25 s each on 16 vCPUs (AMD EPYC).", "Of these, the runs added for the analysis of the shells (methods run: r²SCAN) used 6.7 vCPU-minutes.", "Of these, the runs added for the analysis of the Fermi level (methods run: r²SCAN) used 6.4 vCPU-minutes.", "A calculation may also rest on runs that weren't added for it."]}}